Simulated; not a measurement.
{"formula": "AgPdO(PO4)", "space_group": "P-1", "property": "lattice thermal conductivity", "of": {"temperature_K": 300}, "method": {"name": "the phonons' Boltzmann equation with three-phonon, four-phonon and isotope scattering but none by spins, and wave-like tunnelling between branches, on forces from r²SCAN", "program": "The DFT code, phono3py 4.13 and FourPhonon 1.3, with our own scripts for the force constants", "known_error": "In our test of r²SCAN near 300 K on 44 crystals that are bonded in three dimensions, it lay typically 13% above single crystals' measured values and 50% above polycrystals', and one in ten was off by a factor of 2. None of those was a metal or a magnet, or held hydrogen."}, "notes": ["The crystal is taken as perfectly ordered, and any mixing of its elements on one kind of site, as in a solid solution, would usually lower the conductivity, and greatly if their masses differ widely.", "The conductivity is a mean over directions, for the perfect lattice as it is at 0 K, whether or not that survives to this temperature.", "The force constants were fitted to the forces in 70 randomly displaced supercells, without the long-range forces of Born charges, for which the crystal's gap in r²SCAN is too narrow.", "The forces are those of the antiferromagnetic state that was calculated, at 0 K. Heat that the spins carry is left out, and so is their scattering of phonons. That scattering would lower the lattice's part, above all where the spins are disordered. In our test at 300 K, MnF₂, MnO and MnTe, and NiO and Fe₂O₃ with a U, came out at 0.7 to 1.4 times their measured conductivities, but Cr₂O₃ at 3.4 times.", "The strongest bonds set the cubic forces' share, which says little of a loosely held atom.", "The carriers' medians are weighted by the heat that each mode carries, and that of the free path needn't be the product of the other two. These medians follow whichever modes still carry the heat, so more scattering can raise them.", "Branches are counted from the lowest at each wavevector.", "The phonons' mesh has 441 wavevectors, and a listed mode's share of the heat is that of all its equivalent wavevectors together. The modes nearest Γ also stand for the longer waves that the mesh misses, so their shares, and those of the lowest frequencies, depend on the mesh.", "Tunnelling between branches is in the conductivity, and is left out of the shares of the heat and of the medians.", "The heat capacity and the diffusivity too are the vibrations' alone.", "Wavevectors q are in the reciprocal axes of the conventional cell.", "The remaining notes are on the crystal's structure and ground state.", "r²SCAN can choose the wrong magnetic order, or give one to a crystal that really has none."], "caution": "The crystal's structure or ground state is in some doubt; see the notes after the results.", "values": {"conductivity_W_per_m_K": 2.0, "conductivity_by_axis_W_per_m_K": {"a": 2.4, "b": 1.6, "c": 2.1}, "principal_conductivities_W_per_m_K": [1.4, 2.1, 2.5], "isotopically_pure_conductivity_W_per_m_K": 2.0, "conductivity_in_100_nm_grains_W_per_m_K": 1.8, "conductivity_by_axis_within_one_100_nm_grain_W_per_m_K": {"a": 2.1, "b": 1.4, "c": 1.9}, "frequency_below_which_heat_is_carried_in_100_nm_grains_cm-1": {"50%": 78, "90%": 380}, "percent_of_heat_by_the_lowest_three_branches_in_100_nm_grains": 44, "lattice_thermal_diffusivity_mm2_per_s": 0.79, "isochoric_heat_capacity_MJ_per_m3_K": 2.51, "heat_carriers": {"median_free_path_nm": 5.4, "median_speed_km_per_s": 2.1, "median_lifetime_ps": 2.7, "percent_of_heat_capacity_that_carries_half_the_heat": 1.7}, "frequency_below_which_heat_is_carried_cm-1": {"50%": 63, "90%": 330}, "percent_of_heat_by_frequency_cm-1": {"0 to 100": 65, "100 to 200": 15, "200 to 300": 9, "300 to 400": 3, "400 to 500": 2, "500 to 600": 4, "over 600": 2}, "percent_of_heat_by_branch": {"1": 17, "2": 21, "3": 14, "4": 4, "5": 4, "6": 4, "7 to 48": 36}, "modes_that_carry_the_most_heat": [{"branch": 2, "at": "q = (0, 0, 1/7)", "equivalent_wavevectors": 2, "frequency_cm-1": 20, "speed_km_per_s": 3.6, "lifetime_ps": 24, "percent_of_heat": 3.2}, {"branch": 2, "at": "q = (1/9, 0, −1/7)", "equivalent_wavevectors": 2, "frequency_cm-1": 28, "speed_km_per_s": 3.1, "lifetime_ps": 28, "percent_of_heat": 2.9}, {"branch": 3, "at": "q = (0, 0, 1/7)", "equivalent_wavevectors": 2, "frequency_cm-1": 37, "speed_km_per_s": 4.2, "lifetime_ps": 16, "percent_of_heat": 2.8}, {"branch": 3, "at": "q = (1/9, 0, 0)", "equivalent_wavevectors": 2, "frequency_cm-1": 41, "speed_km_per_s": 5.3, "lifetime_ps": 9.3, "percent_of_heat": 2.8}, {"branch": 2, "at": "q = (1/9, 0, 0)", "equivalent_wavevectors": 2, "frequency_cm-1": 23, "speed_km_per_s": 3.2, "lifetime_ps": 13, "percent_of_heat": 1.4}, {"branch": 3, "at": "q = (1/9, 0, −1/7)", "equivalent_wavevectors": 2, "frequency_cm-1": 43, "speed_km_per_s": 4.1, "lifetime_ps": 7.4, "percent_of_heat": 1.4}, {"branch": 3, "at": "q = (0, 1/7, 0)", "equivalent_wavevectors": 2, "frequency_cm-1": 43, "speed_km_per_s": 4.6, "lifetime_ps": 5.2, "percent_of_heat": 1.4}, {"branch": 2, "at": "q = (0, 1/7, −1/7)", "equivalent_wavevectors": 2, "frequency_cm-1": 28, "speed_km_per_s": 2.9, "lifetime_ps": 13, "percent_of_heat": 1.3}], "heat_capacity_weighted_anharmonic_linewidth_percent_of_frequency": 3.8, "cubic_forces_at_classical_thermal_displacements_percent_of_harmonic": 15, "four_phonon_percent_of_heat_carrying_phonons_scattering": 13, "tunnelling_percent_of_conductivity": 21}, "structure": {"cell": {"a": 5.337, "b": 5.7, "c": 7.068, "alpha": 105.01, "beta": 105.74, "gamma": 103.17}, "sites": [["Ag", "2i", 0.3351, 0.6615, 0.2672], ["Pd", "1a", 0, 0, 0], ["Pd", "1b", 0, 0, 0.5], ["P", "2i", 0.3239, 0.6989, 0.7619], ["O", "2i", 0.1035, 0.6916, 0.871], ["O", "2i", 0.1202, 0.9361, 0.2655], ["O", "2i", 0.2633, 0.4266, 0.6145], ["O", "2i", 0.3219, 0.8918, 0.6453], ["O", "2i", 0.3878, 0.2295, 0.0675]], "relaxed_in": "r²SCAN", "starting_structure": "a calculated one from the Alexandria database"}, "ground_state": {"method": "r²SCAN", "program": "dft", "energy_above_hull_meV_per_atom": 44, "magnetic_order": "antiferromagnetic"}, "notes_on_the_results": {"notes": ["The direction of the lowest principal value lies 12° from the normal to a and c.", "The conductivity would be 14% higher without four-phonon scattering, and 1% lower in the relaxation-time approximation.", "Our own correction for the longest sound waves, which phono3py's mesh samples poorly, gives 10% of the conductivity.", "The grains' walls are taken to scatter every phonon. The conductivity in grains includes 0.41 W/(m K) of tunnelling, which was calculated again with the walls' scattering added to the modes' widths. The values by axis within one grain include tunnelling.", "Tunnelling isn't calculated again for the mean values without four-phonon scattering and with one isotope of each element, but is held at 0.41 W/(m K).", "By the fitted force constants, the lowest optical mode at Γ is 55 cm⁻¹, moving the atoms mostly along c, with 98% of its kinetic energy on Ag; and the lowest mode of the waves that double the cell, at q = (0, 1/2, 0), is 37 cm⁻¹, moving the atoms mostly along c, with 68% of its kinetic energy on Ag, 18% on Pd and 12% on O. Under 40 cm⁻¹ the fit can be off by tens of cm⁻¹, and can hide a weak instability. A mode can be low because its atoms are heavy, so these shares needn't show which atom is held most loosely.", "A separate calculation of its harmonic spectrum, by frozen waves, found no imaginary mode at its own wavevectors.", "The remaining notes are on the crystal's structure and ground state.", "The crystal's relaxation began in space group C2/c with 16 atoms in the primitive cell, and didn't keep that symmetry.", "Without a U, the gap in r²SCAN of a compound with moments on an open d shell can be several times too narrow."]}, "run_times": {"this_property": ["Drawing of randomly displaced supercells: 3 s on 4 vCPUs (AMD EPYC).", "r²SCAN single point, 74 runs (spin-polarised): from 1.7 min (96 atoms, 24 k-points) to 20 min (160 atoms, 16 k-points) on 16 vCPUs, summing to 5.8 h.", "phono3py and FourPhonon, phonon Boltzmann transport with three-phonon scattering and randomly sampled four-phonon processes, after a fit of force constants to given forces (16 atoms, 441 three-phonon q-points): 12 min on 16 vCPUs (AMD EPYC).", "Together these used 95 vCPU-hours."]}}